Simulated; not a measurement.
{"formula": "YCu2Al2", "space_group": "I4/mmm", "property": "orbital make-up of the electronic states", "method": {"name": "r²SCAN, with Löwdin's projections of the states", "program": "our DFT code", "known_error": "In our tests on 61 crystals, our DFT code and VASP agreed within 0.05 eV on a centre and 1 point on a share nine times in ten, but another choice of orbitals often changes a share by 10 to 60% of itself, and typically moves a centre by 0.1 eV, or by 0.3 for an early metal's d and 0.7 for a metal's p."}, "notes": ["Our DFT code projects the states on free atoms' orbitals, made orthogonal by Löwdin's method, and our own script averages over energy, so counts and shares are approximate.", "A shell's centre is the mean energy of the middle 80% of its filled states, over all its element's atoms, and its marks are the means around their 10% and 90% points. Its count includes its share of the bonds, so a formally empty shell has one too.", "Energies are from the Fermi level, and states are counted down to −12 eV, or −17 for Y 4d and Al 3p. A shell may have gaps between its marks, so its centre is a mean and needn't be a level. Weight in a distant band can pull a mark far out, and the centre too.", "Densities of states are of both spins, and are converged to about 5%, except beside narrow peaks and in dips. Those at the Fermi level are averaged over about 0.1 eV, so beside a steep edge they take in its tail.", "The rest of the states lies in shells that aren't named, such as most elements' outer s, or in no orbital, as between the atoms. Most metals' empty p shells aren't projected on, so their neighbours' counts and shares take in part of that weight.", "The d shell of Y is wide enough to take in part of the neighbours' states, so its weight in the filled states and at the Fermi level can be too high."], "values": {"filled_shells": {"Y 4d": {"electrons_per_atom": 2.1, "centre_eV": -2.12, "lower_mark_eV": -5.5, "upper_mark_eV": -0.3}, "Cu 3d": {"electrons_per_atom": 9.7, "centre_eV": -3.51, "lower_mark_eV": -4.2, "upper_mark_eV": -2.6}, "Al 3p": {"electrons_per_atom": 2.5, "centre_eV": -3.1, "lower_mark_eV": -6.9, "upper_mark_eV": -0.5}}, "states_at_the_fermi_level_per_eV_per_atom": 0.45, "mean_states_per_eV_per_atom_in_ranges_from_the_fermi_level": {"−1.5 to 0 eV": 0.53, "−0.3 to 0 eV": 0.49, "0 to 0.3 eV": 0.43, "0 to 1.5 eV": 0.32}, "shares_at_the_fermi_level_percent": {"Y 4d": 37, "Al 3p": 36, "Cu 3d": 10, "the rest": 16}, "states_at_the_fermi_level_per_eV_per_atom_of_its_element": {"Y 4d": 0.84, "Cu 3d": 0.11, "Al 3p": 0.41}}, "structure": {"cell": {"a": 4.032, "c": 10.496}, "sites": [["Y", "2a", 0, 0, 0], ["Cu", "4e", 0, 0, 0.386], ["Al", "4d", 0, 0.5, 0.25]], "relaxed_in": "r²SCAN", "starting_structure": "a calculated one from the Alexandria database"}, "ground_state": {"method": "r²SCAN", "program": "our DFT code", "energy_above_hull_meV_per_atom": 24, "magnetic_order": "none"}, "notes_on_the_results": {"notes": ["Within 1.5 eV of the Fermi level the density of states, per eV and atom and averaged over about 0.1 eV, is highest (0.62) at −0.45 eV. Within 1.5 eV of the Fermi level it is lowest (0.17) at +1.30 eV."]}, "run_times": {"this_property": ["Our DFT code, r²SCAN single point with density of states (5 atoms, 10×10×10 k-mesh, 18×18×18 k-mesh for the density of states): 12 s on 16 vCPUs (AMD EPYC)."]}}